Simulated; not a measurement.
{"formula": "TaCoAl2", "space_group": "P4/mmm", "property": "magnetic ground state among collinear orders", "method": {"name": "r²SCAN", "program": "dft", "known_error": "On metals of V to Ni other than oxides and halides in our tests, it told rightly whether a magnet has a net moment or is an antiferromagnet in 82 of 96, made strong magnets' net moments 14% too large on average, and gave moments to 13 of 22 that have no magnetic order. Its competing phases and elements may have used any of our builds. Put on one zero, their energies agreed within 0.13 meV per atom in nine of ten, but about one magnetic run in fifty ended in another state."}, "notes": ["The moments are spins alone, and a site's is that within a sphere whose radius is about 0.4 of its atom's shortest bond.", "The values with spin–orbit coupling rest on a further run, with no atom moved and the spins started along c. All the others leave it out.", "r²SCAN puts the magnetic metals Cr, Fe and Co too low in energy beside many of their compounds, so one that has been made can seem unstable, most of all where that element is among its competing phases.", "Plain r²SCAN's moments in the antiferromagnetic metals that we tested were about right where the measured ones are large, but 1 to 2 μB too high where those are about 2 μB or less. Plain r²SCAN also gives moments, small or large, to many metals that have no magnetic order."], "caution": "Some of these results are doubtful; see the notes after them.", "structure": {"cell": {"a": 2.856, "c": 6.809}, "sites": [["Ta", "1a", 0, 0, 0], ["Co", "1b", 0, 0, 0.5], ["Al", "2h", 0.5, 0.5, 0.2979]], "relaxed_in": "r²SCAN", "starting_structure": "a calculated one from the Alexandria database"}, "values": {"magnetic_order": "antiferromagnetic", "kind_of_order_is_decided_in_this_method": true, "net_moment_μB_per_formula_unit": 0.0, "site_moments_μB": {"Co": [0.77, -0.77]}, "with_spin_orbit": {"sizes_of_spin_moments_μB": {"Co": 0.78}}, "without_it_on_the_same_k_points": {"sizes_of_spin_moments_μB": {"Co": 0.78}}, "list_of_orders": [{"order": "spins opposed in none of the Co–Co pairs at 2.86 Å and half at 6.81 Å", "energy_meV_per_magnetic_atom": -4.3}, {"order": "the ground state's order (spins opposed in none of the Co–Co pairs at 2.86 Å and all at 6.81 Å)", "energy_meV_per_magnetic_atom": -2.7}, {"order": "parallel spins", "energy_meV_per_magnetic_atom": 0}, {"order": "spins opposed in half of the Co–Co pairs at 2.86 Å and all at 6.81 Å", "energy_meV_per_magnetic_atom": 8.6}]}, "ground_state": {"method": "r²SCAN", "program": "dft", "energy_above_hull_meV_per_atom": 42}, "notes_on_the_results": {"notes": ["By their coarse meshes of k-points, the list's energies can be several meV off.", "Spins are parallel out to 6.39 Å, and opposed in all of the Co–Co pairs at 6.81 Å and in all at 7.38 Å. The spins form alternating (001) layers, 6.8 Å apart.", "This is the lowest state found from ten collinear starts. The list's distances and energies, per Co, are from rougher runs with fewer k-points, on the structure relaxed from parallel spins. With the full k-points, and relaxed only where that promised a gain, this state lies 6.2 meV per Co below parallel spins. Relaxing this order promised next to no gain, so its structure is the one to which the parallel start relaxed. The order that is lowest in the list ends 1.5 meV per Co above this one. The list leaves out further states, from +11.7 up."]}}